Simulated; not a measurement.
{"formula": "MnIr0.25Ga0.75", "space_group": "P4/mmm", "property": "random alloy", "of": {"alloy": "MnIr1-xGax", "x": 0.75}, "method": {"name": "r²SCAN on a special quasirandom cell of 56 atoms, at 0 K and without the entropy of mixing", "program": "The DFT code, and icet 4.0 for the arrangement", "known_error": "We have no test on such alloys, and in our tests on eight alloys of two metals, the mixing energy missed the measured or fitted one by 17 meV per atom on average, and by 48 in Cu–Au."}, "notes": ["In our tests on small cells of metals, the k-points left errors of up to 4 meV per atom in the mixing energy. That couldn't be checked here, and the error may be larger.", "The cell's spins were started in the antiferromagnetic order that was found for MnGa. No other start was tried, so a lower state may exist, and a real alloy's spins may be disordered. The mixing energy is taken from each end member's own lowest state, which for MnIr is antiferromagnetic.", "In our tests on metals, r²SCAN made strong magnets' moments 14% too large on average, and gave moments to many that have no magnetic order, which can also shift a mixing energy.", "The distances are means over each shared site's 12 nearest atoms."], "caution": "Some of these results are doubtful; see the notes after them.", "structure": {"cell": {"a": 2.79, "c": 3.677}, "sites": [["Mn", "1a", 0, 0, 0], [{"Ir": 0.25, "Ga": 0.75}, "1d", 0.5, 0.5, 0.5]], "relaxed_in": "r²SCAN", "starting_structure": "one between the relaxed MnIr and MnGa, both begun in the structure of MnIr, which is a measured one from the Crystallography Open Database"}, "values": {"mixing_energy_meV_per_atom": 3.4, "interaction_parameter_eV_per_shared_site": 0.036, "formation_energy_eV_per_atom": -0.291, "net_spin_moment_μB_per_atom": null, "mean_sizes_of_spin_moments_in_atomic_spheres_μB": {"Mn": 3.64}, "density_g_per_cm3": 9.01, "volume_Å3_per_atom": 14.32, "volume_above_vegards_law_percent": 2.4, "mean_nearest_neighbour_distances_Å": {"Mn–Ir": 2.7, "Mn–Ga": 2.7, "Ir–Ir": 2.82, "Ir–Ga": 2.73, "Ga–Ga": 2.83}}, "ground_state": {"method": "r²SCAN", "program": "dft", "energy_above_hull_meV_per_atom": 30}, "notes_on_the_results": {"notes": ["Those differ slightly, which adds to the error of any difference between the runs, and can by itself fail a check.", "Among measured and predicted phases the hull is of MnGa (P4/mmm), Mn3Ir (Pm-3m) and MnIr2Ga4 (R-3m), and lies 27 meV per atom below the end members in this structure, from which the mixing energy is taken.", "The structure is the supercell's average, in MnIr's symmetry, and the atoms lie up to 0.12 Å from its sites. A learned potential took the relaxation's first steps, and DFT finished it.", "The formation energy is relative to antiferromagnetic δ-Mn (lower in r²SCAN than its usual form), α-Ga and fcc Ir.", "The cell's net moment of 0.01 μB per atom doesn't count as a value, since it may depend on this one arrangement, and on how its spins were started."]}, "run_times": {"this_property": ["r²SCAN single point, 23 runs (spin-polarised): from 5 s (2 atoms, 360 k-points) to 12 s (4 atoms, 1,458 k-points, light settings) on 4 vCPUs, summing to 3.2 min.", "r²SCAN single point (8 atoms, 800 k-points, spin-polarised, light settings): 12 s on 16 vCPUs (AMD EPYC).", "r²SCAN relaxation, 7 runs (spin-polarised): from 9 s (2 atoms, 3,168 k-points, 5 steps) to 25 s (2 atoms, 7,260 k-points, 4 steps) on 4 vCPUs, summing to 1.8 min.", "r²SCAN relaxation, 6 runs (spin-polarised): from 12 s (8 atoms, 375 k-points, 2 steps) to 22 s (8 atoms, 375 k-points, 7 steps) on 16 vCPUs (AMD EPYC), summing to 92 s.", "r²SCAN single point, 2 runs (spin-polarised, light settings): 8 s (2 atoms, 2,560 k-points) and 25 s (4 atoms, 1,944 k-points) on 4 vCPUs (AMD EPYC).", "r²SCAN single point with band energies (4 atoms, 3,744 k-points, bands at 354 k-points, spin-polarised): 6 s on 16 vCPUs (AMD EPYC).", "r²SCAN single point with density of states (4 atoms, 2,662 k-points, spin-polarised): 16 s on 4 vCPUs (AMD EPYC).", "r²SCAN+SOC single point with density of states (4 atoms, 2,662 k-points): 66 s on 16 vCPUs (AMD EPYC).", "The learned potential PET-OMat, first guess at the structure, which DFT may not use (2 atoms): 8 s on 4 vCPUs (AMD EPYC).", "r²SCAN single point, 19 runs: from 4 s (2 atoms, 392 k-points, spin-polarised) to 29 s (4 atoms, 1,750 k-points, spin-polarised) on 4 vCPUs, summing to 2.9 min.", "r²SCAN single point, 3 runs (spin-polarised): from 5 s (8 atoms, 686 k-points, light settings) to 8.6 min (56 atoms, 5×5×5 k-mesh) on 16 vCPUs (AMD EPYC), summing to 8.8 min.", "r²SCAN relaxation, 6 runs (spin-polarised): from 9 s (2 atoms, 1,280 k-points, 4 steps) to 21 s (2 atoms, 3,240 k-points, 5 steps) on 4 vCPUs (AMD EPYC), summing to 93 s.", "r²SCAN relaxation, 3 runs (spin-polarised): from 11 s (2 atoms, 7,776 k-points, 5 steps) to 7.8 min (56 atoms, 4×4×4 k-mesh, 6 steps) on 16 vCPUs, summing to 8.2 min.", "r²SCAN single point with band energies (4 atoms, 3,888 k-points, bands at 333 k-points, spin-polarised): 10 s on 16 vCPUs (AMD EPYC).", "The learned potential PET-OMat, relaxations of the shaken end members, with the choice of their supercell (56 atoms): 12 s on 4 vCPUs (AMD EPYC).", "icet and the learned potential PET-OMat, search for a special quasirandom structure, and its relaxation to start DFT from (56 atoms): 17 s on 4 vCPUs (AMD EPYC).", "Together these used 6.1 vCPU-hours.", "Of these, the runs added for a random alloy's supercell (methods run: r²SCAN, a learned potential) used 5.8 vCPU-hours.", "A calculation may also rest on runs that weren't added for it.", "Its runs, timed or not, include those on its pure end members."]}}